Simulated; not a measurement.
{"formula": "FePdPt14", "space_group": "Amm2", "property": "band gap", "method": {"name": "HSE06, without phonons or spin–orbit coupling", "program": "dft", "known_error": "In our tests HSE06 closed several narrow gaps, of up to 0.3 eV, and an optical one of 0.75 eV. A zero can also be false where the real crystal has a lower symmetry."}, "notes": ["The remaining notes are on the crystal's structure and ground state.", "r²SCAN puts the magnetic metals Cr, Fe and Co too low in energy beside many of their compounds, so one that has been made can seem unstable, most of all where that element is among its competing phases.", "r²SCAN can give a metal moments that are too large, or that the real one lacks, and can choose the wrong order."], "structure": {"cell": {"a": 9.194, "b": 5.514, "c": 9.577}, "sites": [["Fe", "2a", 0, 0, 0], ["Pd", "2a", 0, 0, 0.4971], ["Pt", "2b", 0.5, 0, 0.1685], ["Pt", "2b", 0.5, 0, 0.6691], ["Pt", "4c", 0.242, 0, 0.8356], ["Pt", "4c", 0.2495, 0, 0.3339], ["Pt", "4d", 0, 0.2485, 0.2479], ["Pt", "4e", 0.5, 0.2495, 0.9189], ["Pt", "8f", 0.2439, 0.2481, 0.0832]], "relaxed_in": "r²SCAN", "starting_structure": "a calculated one from the Alexandria database"}, "values": {"band_gap_eV": 0.0}, "ground_state": {"method": "r²SCAN", "program": "dft", "energy_above_hull_meV_per_atom": 50, "band_gap_eV": 0.0, "band_gap_with_spin_orbit_eV": 0.0, "magnetic_order": "ferromagnetic"}, "notes_on_the_results": {"notes": ["Neither spin has a gap at the Fermi level in HSE06."]}, "run_times": {"this_property": ["HSE06 single point with band energies (16 atoms, 75 k-points, bands at 11 k-points, spin-polarised): 8.4 min on 16 vCPUs (Intel Xeon).", "HSE06 single point (16 atoms, 75 k-points, spin-polarised): 2.7 min on 16 vCPUs (Intel Xeon).", "Together these used 3.0 vCPU-hours."]}}